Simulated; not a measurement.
{"formula": "C4H10N8O6", "space_group": "P-1", "property": "relaxed structure and formation energy", "method": {"name": "r²SCAN+rVV10", "program": "dft", "known_error": "On molecular and organic crystals with hydrogen in our tests, none with a Hubbard U, it put 14 formation energies 0.1 eV per atom below their measured enthalpies, and made volumes 5% too small, on average. Its competing phases and elements may have used any of our builds. Put on one zero, their energies agreed within 0.13 meV per atom in nine of ten, but about one magnetic run in fifty ended in another state."}, "notes": ["The hull is built from a list of measured and predicted phases of these elements, in the same method. Most of those were relaxed by a learned potential and then loosely by DFT, which in a few left the potential's cell as it was.", "The formation energy leaves out zero-point energy, which matters with so much hydrogen, and in our tests those of compounds rich in N–H bonds lay 0.06 to 0.19 eV per atom below their measured enthalpies.", "The cohesive energy is relative to free atoms, and not to free molecules.", "An organic compound can lie far above the hull and still keep, since its bonds change only over high barriers.", "The groups are judged by their atoms' distances, and leave out bonds to metals.", "A label such as C1 counts that element's sites, in the structure's order.", "The formation energy is relative to graphite, H₂ molecules, O₂ molecules and N₂ molecules.", "Our list of phases has no other structure of this formula, so none was compared.", "In a crystal of molecules, the gap in r²SCAN+rVV10 was typically 35 to 45% narrower than by G₀W₀ in our tests."], "structure": {"cell": {"a": 4.874, "b": 7.308, "c": 14.009, "alpha": 76.83, "beta": 81.82, "gamma": 82.66}, "sites": [["C", "2i", 0.064, 0.2558, 0.1367], ["C", "2i", 0.0805, 0.7417, 0.3401], ["C", "2i", 0.1068, 0.7337, 0.2365], ["C", "2i", 0.1686, 0.687, 0.4964], ["H", "2i", 0.1157, 0.6498, 0.7415], ["H", "2i", 0.1311, 0.6824, 0.9877], ["H", "2i", 0.2049, 0.1445, 0.4659], ["H", "2i", 0.2063, 0.2177, 0.2718], ["H", "2i", 0.2929, 0.1443, 0.0275], ["H", "2i", 0.2901, 0.5708, 0.8941], ["H", "2i", 0.4356, 0.0874, 0.1391], ["H", "2i", 0.4406, 0.5631, 0.3922], ["H", "2i", 0.4136, 0.9892, 0.6389], ["H", "2i", 0.4443, 0.785, 0.622], ["O", "2i", 0.0978, 0.1887, 0.9084], ["O", "2i", 0.2736, 0.6272, 0.5753], ["O", "2i", 0.2915, 0.0741, 0.7831], ["O", "2i", 0.3747, 0.631, 0.1049], ["O", "2i", 0.4465, 0.1193, 0.3674], ["O", "2i", 0.4937, 0.46, 0.7494], ["N", "2i", 0.0549, 0.2806, 0.2283], ["N", "2i", 0.0666, 0.197, 0.5187], ["N", "2i", 0.1002, 0.1731, 0.822], ["N", "2i", 0.1245, 0.1631, 0.6139], ["N", "2i", 0.1395, 0.665, 0.9176], ["N", "2i", 0.2636, 0.6493, 0.4054], ["N", "2i", 0.2762, 0.1487, 0.0996], ["N", "2i", 0.3353, 0.6323, 0.1943]], "relaxed_in": "r²SCAN+rVV10", "before_relaxation": {"source": "a measured one from the Crystallography Open Database", "space_group": "P-1", "cell": {"a": 4.94, "b": 7.568, "c": 14.035, "alpha": 77.66, "beta": 82.4, "gamma": 81.37}, "sites": [["C", "2i", 0.0607, 0.2604, 0.1375], ["C", "2i", 0.0809, 0.7423, 0.3406], ["C", "2i", 0.1085, 0.7355, 0.2364], ["C", "2i", 0.1682, 0.6848, 0.4967], ["H", "2i", 0.09, 0.65, 0.7502], ["H", "2i", 0.1344, 0.6792, 0.9775], ["H", "2i", 0.167, 0.1522, 0.4717], ["H", "2i", 0.178, 0.229, 0.2667], ["H", "2i", 0.28, 0.141, 0.0399], ["H", "2i", 0.2799, 0.5906, 0.8935], ["H", "2i", 0.4, 0.096, 0.1362], ["H", "2i", 0.4137, 0.5764, 0.3921], ["H", "2i", 0.43, 0.966, 0.639], ["H", "2i", 0.45, 0.8, 0.6214], ["O", "2i", 0.0931, 0.1838, 0.909], ["O", "2i", 0.2723, 0.6248, 0.5755], ["O", "2i", 0.2865, 0.0724, 0.7845], ["O", "2i", 0.3713, 0.6315, 0.1052], ["O", "2i", 0.4507, 0.1263, 0.3658], ["O", "2i", 0.492, 0.4543, 0.75], ["N", "2i", 0.0527, 0.2874, 0.2284], ["N", "2i", 0.0635, 0.1995, 0.5183], ["N", "2i", 0.0966, 0.1703, 0.8226], ["N", "2i", 0.1218, 0.163, 0.6144], ["N", "2i", 0.1405, 0.661, 0.9173], ["N", "2i", 0.2628, 0.648, 0.4062], ["N", "2i", 0.2698, 0.1531, 0.1015], ["N", "2i", 0.3347, 0.6354, 0.1942]]}}, "values": {"formation_energy_eV_per_atom": -0.388, "energy_above_hull_meV_per_atom": 311, "cohesive_energy_eV_per_atom": 4.3, "band_gap_eV": 2.1, "gap_is_direct": true, "least_direct_gap_eV": 2.1, "density_g_per_cm3": 1.85, "volume_Å3_per_atom": 8.55, "magnetic_order": "none", "covalent_groups_of_non_metals_per_formula_unit": {"CH6N3": 1, "C3H2N5O5": 1, "H2O": 1}, "dimensions_of_bonding": 0, "is_polar": false, "nearest_neighbours_Å": {"H–O": 0.98, "H–N": 1.01, "O–N": 1.24, "C–O": 1.25, "C–N": 1.32}, "neighbours": {"C1": "3 N at 1.33 Å", "C2 and C3": "2 N at 1.32 to 1.40 Å and 1 C at 1.45 Å", "C4": "1 O at 1.25 Å and 2 N at 1.35 and 1.37 Å", "H1, H2 and H6": "1 N at 1.01 Å, facing 1 O at 2.04 to 2.16 Å (N–H···O 144 to 160°)", "H3": "1 N at 1.03 Å, facing 1 O at 1.71 Å (N–H···O 165°)", "H4, H5, H7 and H8": "1 N at 1.01 to 1.02 Å, facing 1 O at 1.86 to 1.98 Å (N–H···O 146 to 171°)", "H9": "1 O at 0.99 Å, facing 1 N at 1.79 Å (O–H···N 160°)", "H10": "1 O at 0.98 Å, facing 1 O at 1.79 Å (O–H···O 168°)", "O1, O3, O4 and O6": "1 N at 1.24 to 1.25 Å", "O2": "1 C at 1.25 Å", "O5": "2 H at 0.98 and 0.99 Å (104° apart)", "N1, N5 and N7": "2 H at 1.01 to 1.02 Å (118 to 119° apart) and 1 C at 1.33 Å", "N2": "1 H at 1.03 Å, 1 C at 1.35 Å and 1 N at 1.36 Å (C–N–N 113°)", "N3 and N8": "2 O at 1.24 to 1.25 Å (120 to 121° apart) and 1 C at 1.39 to 1.40 Å", "N4": "1 C at 1.32 Å and 1 N at 1.36 Å (C–N–N 105°)", "N6": "1 H at 1.02 Å and 2 C at 1.37 Å (C–N–C 109°)"}, "lowest_mixture_of_other_formulas": [{"formula": "NH4HCO3", "space_group": "Pccn", "share_of_atoms": 0.714, "formation_energy_eV_per_atom": -0.965, "structure_is_from": "the Materials Project"}, {"formula": "N2", "space_group": "P4_2/mnm", "share_of_atoms": 0.214, "formation_energy_eV_per_atom": -0.047, "structure_is_from": "the Materials Project"}, {"formula": "C", "share_of_atoms": 0.071}], "energy_above_that_mixture_meV_per_atom": 311}, "measured": ["Measured at 150 K: a = 4.940 Å, b = 7.568 Å, c = 14.035 Å, α = 77.66°, β = 82.40° and γ = 81.37° (Zhang et al., Journal of Materials Chemistry A, 2018; COD 7237231). The relaxed volume is 5.1% smaller. In the measured cell, the relaxed fractional coordinates put every atom but H within 0.06 Å of its measured place, and every H within 0.20 Å. A measured place of H is often rough, above all where it was found with X-rays, which hardly see H and put it too near the atom that it is bonded to.", "Measured: volume 9.00 Å³/atom (150 K, diffraction)."], "notes_on_the_results": {"notes": ["DFT reaches this structure both by itself and after a learned potential has taken the relaxation's first steps. No distortion of lower symmetry was looked for, except any that an order of spins or orbitals brings, so the crystal may be unstable against one.", "Its volume ends 5% smaller than in the measured structure from which it began. The calculation leaves out thermal and zero-point expansion.", "The strongest bonds, judged by their lengths, form separate C₃H₂O₅N₅, CH₆N₃ and H₂O groups, and the shortest contact between those is H–O at 1.71 Å. Between atoms other than H it is O–N at 2.72 Å.", "The relaxed crystal is itself among the listed phases, and the Materials Project or the COD lists a sample in its space group.", "No moments survive from a start with parallel spins.", "The band gap is direct, at the zone-boundary point k = (0.5, 0, 0). Here k is in the reciprocal axes of the conventional cell."]}, "run_times": {"relaxation_and_ground_state": ["The learned potential PET-MAD, first guess at the structure, which DFT may not use (56 atoms): 49 s on 4 vCPUs (AMD EPYC).", "r²SCAN+rVV10 single point, 2 runs (56 atoms, 24 k-points, spin-polarised): 13 to 16 s each on 16 vCPUs (AMD EPYC).", "r²SCAN+rVV10 relaxation, 4 runs (56 atoms): from 13 s (24 k-points, 2 steps) to 24 s (96 k-points, 2 steps) on 16 vCPUs (AMD EPYC), summing to 78 s.", "r²SCAN+rVV10 single point with band energies, 3 runs (56 atoms, 24 k-points): from 11 s (bands at 24 k-points) to 22 s (bands at 124 k-points) on 16 vCPUs (AMD EPYC), summing to 46 s.", "Together these used 44 vCPU-minutes."]}}